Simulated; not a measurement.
{"title": "Next cycle's ligand exchange, on β-Si₃N₄(0001) with 6.0 NH₂ and 6.0 NH per nm²: first GaMe₃ binds at N–H and loses Me as CH₄; then NH₃ replaces the grafted group's Me with NH₂, releasing CH₄ (twice); and in this step SiH₂Cl₂ binds at the grafted group's N–H and loses Cl as HCl", "sort": "next cycle's ligand exchange", "process": "Steps of this sort occur in a precursor's half-cycle of atomic layer deposition. These molecules and this surface are one of many combinations that were calculated for comparison, and need not be a working process.", "equation": "Ga–N–H* + SiH₂Cl₂ → Ga–N–SiH₂Cl* + HCl", "notation": "A star marks what is bound to the surface. The atoms before a grafted atom count the surface's hydrogens that its ligands have taken, and it may be bonded to more. Me is methyl.", "surface": "β-Si₃N₄(0001) with 6.0 NH₂ and 6.0 NH per nm², carrying the product of N–H* + GaMe₃ → N–GaMe₂* + CH₄, and then of N–GaMe₂* + NH₃ → N–GaMe(NH₂)* + CH₄, and then of N–GaMe(NH₂)* + NH₃ → N–Ga(NH₂)₂* + CH₄. Its Ga atom is bonded to one N and one NH₂ of the face's own", "molecules": ["GaMe₃, trimethylgallium (TMGa)", "NH₃, ammonia", "SiH₂Cl₂, dichlorosilane (DCS)", "HCl, hydrogen chloride"], "series": [{"series": "on β-Si₃N₄(0001) with 6.0 NH₂ and 6.0 NH per nm²: first GaMe₃ binds at N–H and loses Me as CH₄; then NH₃ replaces the grafted group's Me with NH₂, releasing CH₄ (twice); and in this step SiH₂L₂ binds at the grafted group's N–H and loses L as HL", "what_changes": "the ligand L", "here": "Cl"}, {"series": "on β-Si₃N₄(0001) with 6.0 NH₂ and 6.0 NH per nm²: first GaMe₃ binds at N–H and loses Me as CH₄; then NH₃ replaces the grafted group's Me with NH₂, releasing CH₄ (twice); and in this step a precursor of Si binds at the grafted group's N–H and loses Cl as HCl", "what_changes": "the rest of the precursor", "here": "SiH₂Cl₂"}, {"series": "on β-Si₃N₄(0001) with 6.0 NH₂ and 6.0 NH per nm², at a grafted M–NH₂: SiH₂Cl₂ binds at N–H and loses Cl as HCl", "what_changes": "the hydroxide or amide that is grafted beneath", "here": "Ga(NH₂)₂"}], "method": {"slab": "The slab was cut from the bulk crystal, with five atomic planes. Its lowest layers are held at the bulk's places, and their cut bonds are capped with H. Its top was annealed with the learned potential PET-MAD-S 1.6, and r²SCAN+rVV10 then chose among several forms. The cell has r²SCAN+rVV10's own lattice constants. The crystal's own narrow channels run straight through the slab, to its held back. For this record DFT relaxed all but the 60 held atoms of the slab's 165 (GaSi₄₅N₇₁H₄₈), in a periodic cell of 13.16 by 13.16 Å at 120° (1.50 nm²) that is 27.5 Å high. Any DFT that went into making the slab beforehand, as for its lattice constants, was done in our DFT code, another plane-wave PAW code.", "dft": "Plane-wave PAW DFT in VASP 6.6.1, with a cutoff of 500 eV, the Γ point alone, Gaussian smearing of 0.01 eV and a dipole correction. Each gas is one molecule in a box, at the same cutoff. The PAW datasets are VASP's Cl_h, Ga_d, H_GW, N_GW_new and Si, whose projectors are applied in real space on slabs. Structures were converged on r²SCAN+rVV10's own forces, to 0.03 eV/Å unless a doubt says otherwise, by our optimiser, in which a learned potential only chooses the next point. Each energy is then a single point from a fresh start, with its total moment held at a whole number. Where a closed shell on a slab had orbitals that polarise easily, or a narrow gap, a start with opposed moments was tried too, and a triplet if that won, if the gap was narrow or, in r²SCAN+rVV10, if one atom had filled and empty levels close together. A molecule with a small gap was tried at other total moments. Other methods began from r²SCAN+rVV10's moments, and on a slab kept an open shell's total. The lowest state is given, and that search can miss a lower one. The values in HSE06-D3(BJ), rev-vdW-DF2 and RPBE are such single points on r²SCAN+rVV10's structures, and not those methods' own minima or saddles. RPBE has no dispersion term, so can put a state that dispersion binds, as it does a large adsorbed molecule, far too high. Short launches in RPBE start each run, seed its spins, and print the charges of r²SCAN+rVV10's orbitals, which they then hold still. Their energies and forces, of which VASP can warn, aren't used.", "search": "Paths were searched with the potential PET-MAD (PET-MAD-S 1.6, learned from r²SCAN without spin), with D3(BJ) added. From 14 choices of reacting atoms it relaxed 224 poses with the bonds half made, tried to climb from 33 of them to saddles, and drove the bonds from 20 other starts, and found 31 paths, repeats included. The choices were of these sorts: at an NH₂ bonded to one Ga, with that group's own hydrogen; at an NH₂ bonded to one Ga, with the proton brought to an NH₂ bonded to one Si; at an NH₂ bonded to one Ga, with the proton brought to an NH bonded to two Si; at an NH₂ bonded to one Ga, with the proton brought to an NH₂ bonded to one Ga. A second learned potential made 192 further searches for saddles and relaxed 200 poses of the adsorbed gas. 2 of the lowest paths were then tried in DFT. Each saddle has a negative curvature in DFT, and was followed down on both sides. A lower path, or another reaction altogether, may exist. Any barrier between the gas and the path's start wasn't searched for in DFT.", "zero_point_terms": "They are harmonic, from the vibrations of 13 atoms at and around the reacting bonds, with all the others held. Each is for r²SCAN+rVV10's own states, and needn't suit a method whose value is between others. DFT's are from central differences of 0.03 Å, which soften the turning of an X–H, so that a free H₂'s or HF's reads up to about 200i cm⁻¹. "}, "known_errors": ["This sort of step missed our check against measurements. Against 4 measured apparent activation energies, of silanes with silica's OH and of water with Al–CH₃, with zero-point terms added, r²SCAN+rVV10 was off by 0.27 eV on average (31% of their mean size), and too low in 2. On the same structures the error was 0.26 eV (30%) in HSE06-D3(BJ), 0.28 eV (33%) in rev-vdW-DF2, 0.48 eV (56%) in RPBE. Of 5 differences over 0.3 eV between those cases, r²SCAN+rVV10 had the right sign in 3, and was off by 0.45 eV (55%) on average. One reference was measured in supercritical CO₂, and one is our slope through two measured rates. No barrier of a metal precursor, or on a nitride, was checked. As a rough test of energies, one molecule's ligand exchanges in r²SCAN+rVV10 released this share of a whole cycle's measured heat, which includes the film's condensation: 72% for Al₂O₃. These checks, and any counts of repeated searches, are from calculations in our DFT code, another code. On our DFT code's structures for 81 cases, VASP's barriers and energies differed from that code's by a mean 0.016 eV in r²SCAN+rVV10 (1.4% of their mean size), by 0.009 eV or less in HSE06-D3(BJ) and RPBE (under 1%), and by 0.031 eV in rev-vdW-DF2 (3%). In the 38 quickest of 64 cases that were repeated whole, r²SCAN+rVV10's values differed by a median 0.013 eV (1%). But three of those searches ended with another path or site, and had values up to fourfold, or 1.5 eV, apart.", "In 97 random steps of this kind, searched with one potential, a second search with twice the tries found a path more than 0.1 eV lower, or one with no barrier, in 16, where barriers averaged 0.9 eV. Three slower ones hadn't ended, and neither search can find a mechanism that wasn't among its routes.", "In our DFT code, a finer k-mesh moved barriers and reaction energies by under 0.01 eV on average (under 1%), and by 0.17 eV at most.", "Energies are electronic ones, extrapolated to no smearing, with no zero-point, thermal or entropy terms and no spin–orbit coupling. They hold for this slab and coverage, and the slab's size wasn't varied for this case."], "doubts": ["Some of these results are doubtful; see the notes after them."], "reacting_bonds": {"site_and_mechanism": "at an NH₂ bonded to one Ga, with the proton brought to an NH₂ bonded to one Si (as the search began, since a pair that it drew together doesn't meet on the path)", "bonds_to_form": ["Si166–N162"], "bonds_to_break": ["N162–H164", "Si166–Cl169"], "pairs_that_the_search_drew_together": ["H164–Cl169", "H164–N141"]}, "outcome": "Three saddles were found on the path. The path's largest rise is from the adsorbed complex to the products apart.", "values": [{"quantity": "barrier", "definition": "The energy of saddle 1 less that of the adsorbed complex. It's the path's largest rise from a minimum to a later saddle. The path itself starts 1.07 eV above the latter, and no barrier between those two was calculated.", "eV": null}, {"quantity": "saddle's energy from the gas", "definition": "The energy of saddle 1 less that of the reactants apart. It's negative where the saddle lies below the gas's level.", "eV": {"r²SCAN+rVV10": -0.32, "HSE06-D3(BJ)": -0.36, "rev-vdW-DF2": -0.27, "RPBE": 0.25}, "agreement": "The slab's 3 methods with dispersion agree on the sign, and span 0.09 eV, or 28% of r²SCAN+rVV10's value. RPBE, without dispersion, has the opposite sign to r²SCAN+rVV10.", "zero_point_term_to_add_eV": {"r²SCAN+rVV10": 0.02}}, {"quantity": "reverse barrier, out of an earlier well", "definition": "The energy of saddle 1 less that of intermediate 1. It's the largest such rise on the way back from the path's end. Intermediate 1 comes before the step's own change is complete, and from the path's end back to it the largest rise is only 0.34 eV in r²SCAN+rVV10.", "eV": {"r²SCAN+rVV10": 1.05, "rev-vdW-DF2": 1.01, "RPBE": 0.74}, "zero_point_term_to_add_eV": {"r²SCAN+rVV10": -0.06}}, {"quantity": "largest rise", "definition": "Each method's own largest rise from one state to a later one, between the reactants and the products, among the states that it calculated. In r²SCAN+rVV10 it's from the adsorbed complex to the products apart.", "eV": null}, {"quantity": "adsorption energy", "definition": "The energy of the adsorbed complex less that of the reactants apart. It's negative where the gas binds. In that state N162–Si166 formed already, though none of the step's bonds has parted. Only places near the reacting sites were searched.", "eV": {"r²SCAN+rVV10": -1.42, "HSE06-D3(BJ)": -1.48, "rev-vdW-DF2": -1.32, "RPBE": -0.59}, "agreement": "The slab's 3 methods with dispersion agree on the sign, and span 0.16 eV, or 11% of r²SCAN+rVV10's value. RPBE, without dispersion, has the same sign as r²SCAN+rVV10.", "zero_point_term_to_add_eV": {"r²SCAN+rVV10": 0.08}}, {"quantity": "reaction energy", "definition": "The energy of the products apart less that of the reactants apart. It's negative where the step releases energy. The surface after was relaxed from this path's end, and may not be in its lowest form.", "eV": {"r²SCAN+rVV10": -0.06, "HSE06-D3(BJ)": -0.15, "rev-vdW-DF2": -0.06, "RPBE": 0.26}, "agreement": "The slab's 3 methods with dispersion agree on the sign, and span 0.09 eV. RPBE, without dispersion, has the opposite sign to r²SCAN+rVV10.", "zero_point_term_to_add_eV": {"r²SCAN+rVV10": -0.13}}, {"quantity": "reaction energy to the lowest product found", "definition": "The same equation's energy, to the lowest product of a separate search over sites and conformers, which a learned potential proposed and DFT relaxed. No path to that product was calculated. This case's series take this value. Its route or site, before it relaxed: at an NH₂ bonded to one Ga, with the proton brought to an NH bonded to two Si. In it N98 is bonded to H130, Si71 and Si87; N158 is bonded to H161, Si166 and Ga157; Si166 is bonded to H167, H168, N158 and Cl169.", "eV": {"r²SCAN+rVV10": -0.15, "HSE06-D3(BJ)": -0.22, "rev-vdW-DF2": -0.14, "RPBE": 0.23}, "agreement": "The slab's 3 methods with dispersion agree on the sign, and span 0.08 eV, or 53% of r²SCAN+rVV10's value. RPBE, without dispersion, has the opposite sign to r²SCAN+rVV10."}, {"quantity": "reaction energy before anything leaves", "definition": "The energy of the path's end less that of the reactants apart. At the path's end the acid is a salt, with its proton on N141, 3.2 Å from the halide.", "eV": {"r²SCAN+rVV10": -1.21, "HSE06-D3(BJ)": -1.31, "rev-vdW-DF2": -1.12, "RPBE": -0.36}, "agreement": "The slab's 3 methods with dispersion agree on the sign, and span 0.19 eV, or 16% of r²SCAN+rVV10's value. RPBE, without dispersion, has the same sign as r²SCAN+rVV10.", "zero_point_term_to_add_eV": {"r²SCAN+rVV10": 0.06}}, {"quantity": "desorption energy of what leaves", "definition": "The energy of the products apart less that of the path's end. It includes the surface's relaxation afterwards, and no barrier to it was searched for. At the path's end the acid is a salt, with its proton on N141, 3.2 Å from the halide.", "eV": {"HSE06-D3(BJ)": 1.16, "rev-vdW-DF2": 1.06, "RPBE": 0.63}, "zero_point_term_to_add_eV": {"r²SCAN+rVV10": -0.19}}], "rate_constants": {"about": "log₁₀ of rates in s⁻¹ over one saddle at one site, by harmonic transition-state theory. Each takes its method's energies, and r²SCAN+rVV10's quantum vibrations of the atoms that the zero-point terms cover, with those under 50 cm⁻¹ raised to that. The spread is that of the methods with dispersion. It isn't the whole error, since tunnelling, other paths, anharmonic motion and the other atoms' entropy are left out. None is given where a barrier is too low for the theory, or from a molecule that the method binds by under 3kT. They haven't been checked against measurements, and aren't rates of growth or etching.", "tables": [{"of": "From the gas over saddle 1. It's for a free site and an ideal gas at 1 Torr, and holds while adsorbed molecules mostly desorb again. None is given where they would mostly fill the site. The products lie above this saddle, so the whole step can be far slower.", "rates": [{"celsius": 300, "log10_per_second": {"r²SCAN+rVV10": 3.4, "HSE06-D3(BJ)": null, "rev-vdW-DF2": 2.9, "RPBE": -1.6}}, {"celsius": 400, "log10_per_second": {"r²SCAN+rVV10": 3.1, "HSE06-D3(BJ)": 3.4, "rev-vdW-DF2": 2.7, "RPBE": -1.2}, "spread_in_decades": 0.7}]}, {"of": "Backwards from intermediate 1 over saddle 1.", "rates": [{"celsius": 100, "log10_per_second": {"r²SCAN+rVV10": -0.3, "HSE06-D3(BJ)": -0.9, "rev-vdW-DF2": 0.3, "RPBE": 3.8}, "spread_in_decades": 1.2}, {"celsius": 200, "log10_per_second": {"r²SCAN+rVV10": 2.7, "HSE06-D3(BJ)": 2.1, "rev-vdW-DF2": 3.1, "RPBE": 5.9}, "spread_in_decades": 1.0}, {"celsius": 300, "log10_per_second": {"r²SCAN+rVV10": 4.6, "HSE06-D3(BJ)": 4.1, "rev-vdW-DF2": 4.9, "RPBE": 7.2}, "spread_in_decades": 0.8}, {"celsius": 400, "log10_per_second": {"r²SCAN+rVV10": 5.9, "HSE06-D3(BJ)": 5.6, "rev-vdW-DF2": 6.2, "RPBE": 8.2}, "spread_in_decades": 0.6}]}]}, "notes": ["Where two minima follow each other on the path, the saddle between them wasn't located. They can differ in conformation or in bonding.", "HSE06-D3(BJ)'s exact exchange is on VASP's coarser grid (PRECFOCK = Fast). "], "states": {"about": "All of these are r²SCAN+rVV10's, unless a key names another method. An atom's number is its place in the cell, and a bonded neighbour is any atom within about 1.3 times the sum of the covalent radii, which at a saddle can be a mere contact. Energies count from the surface before the step, with any arriving gas far away. An imaginary wavenumber is from DFT's curvature along a direction that the optimiser's model gave, so its size is roughly a lower limit. Stiff vibrations are the harmonic ones above 1300 cm⁻¹, of the atoms around the reacting bonds alone. A slab's gap and edges are those of the whole thin slab at its k-points, surface states and underside included, so they aren't the material's own. Where a molecule has no bound empty level, its LUMO is a state of its box. The dipole is the whole cell's, and is positive where its positive end is on top. Bader's charges are from VASP's smooth valence density, in basins that critic2 found, and in tests lay up to 0.23 e from those of our DFT code (about 6% of Si's, and 10% of H's). ", "in_order": [{"state": "the surface before the step", "is": "a minimum", "lengths_Å": {"N162–H164": 1.02, "H164–N141": 3.91}, "stiff_vibrations_per_cm": [1542, 1582, 3420, 3439, 3522, 3568], "bonded_neighbours_Å": {"N141": "H147 1.01, H145 1.02, Si89 1.73", "N162": "H165 1.02, H164 1.02, Ga157 1.91", "H164": "N162 1.02"}, "bader_charges_e": {"N141": -1.71, "H164": 0.37}, "gap_eV": {"r²SCAN+rVV10": 3.74, "HSE06-D3(BJ)": 4.24}, "band_edges_from_the_vacuum_eV": {"r²SCAN+rVV10": {"highest_filled": -4.49, "lowest_empty": -0.75}, "HSE06-D3(BJ)": {"highest_filled": -5.1, "lowest_empty": -0.86}}, "dipole_e_Å": 0.55}, {"state": "the arriving gas", "is": "a molecule of SiH₂Cl₂", "lengths_Å": {"Si166–Cl169": 2.04}, "stiff_vibrations_per_cm": [2263, 2276], "bonded_neighbours_Å": {"Si166": "H167 1.47, H168 1.47, Cl169 2.04, Cl170 2.04", "Cl169": "Si166 2.04"}, "bader_charges_e": {"Si166": 2.75, "Cl169": -0.75}, "homo_lumo_gap_eV": {"r²SCAN+rVV10": 7.39, "HSE06-D3(BJ)": 8.03}}, {"state": "the adsorbed complex", "is": "a minimum off the path, the lowest that was found with the gas whole, which may lie at another site", "energy_eV": -1.42, "lengths_Å": {"Si166–Cl169": 2.37, "Si166–N162": 1.8, "Si166–H164": 2.3}, "stiff_vibrations_per_cm": [1521, 1571, 2240, 2295, 3164, 3476, 3487, 3590], "bonded_neighbours_Å": {"N162": "H164 1.02, H165 1.03, Si166 1.80, Ga157 2.04", "H164": "N162 1.02", "Si166": "H168 1.47, H167 1.47, N162 1.80, Cl170 2.23, Cl169 2.37", "Cl169": "Si166 2.37"}, "bader_charges_e": {"N162": -1.65, "H164": 0.46, "Si166": 2.75, "Cl169": -0.78, "sum over the atoms from the gas": -0.08}, "gap_eV": {"r²SCAN+rVV10": 4.07, "HSE06-D3(BJ)": 4.73}, "dipole_e_Å": -0.49, "other_bonds_since_the_reactants": "N151–Ga157 formed"}, {"state": "the path's start", "is": "a minimum", "energy_eV": -0.35, "lengths_Å": {"Si166–N162": 3.69, "N162–H164": 1.02, "Si166–Cl169": 2.05, "H164–Cl169": 4.3, "H164–N141": 3.97}}, {"state": "saddle 1", "is": "a saddle", "energy_eV": -0.32, "lengths_Å": {"Si166–N162": 2.93, "N162–H164": 1.02, "Si166–Cl169": 2.06, "H164–Cl169": 4.0, "H164–N141": 3.94}, "angles_deg": {"H164–N162–Si166": 86, "Cl169–Si166–N162": 82}, "stiff_vibrations_per_cm": [1522, 1568, 2232, 2305, 3447, 3513, 3543, 3622], "bonded_neighbours_Å": {"N141": "H147 1.01, H145 1.01, Si89 1.73", "N162": "H165 1.01, H164 1.02, Ga157 1.91", "H164": "N162 1.02", "Si166": "H168 1.46, H167 1.48, Cl170 2.05, Cl169 2.06", "Cl169": "Si166 2.06"}, "bader_charges_e": {"N141": -1.66, "N162": -1.38, "H164": 0.39, "Si166": 2.73, "Cl169": -0.76}, "gap_eV": {"r²SCAN+rVV10": 3.79, "HSE06-D3(BJ)": 4.34}, "dipole_e_Å": 0.44}, {"state": "intermediate 1", "is": "a minimum", "energy_eV": -1.37, "lengths_Å": {"Si166–N162": 1.81, "N162–H164": 1.02, "Si166–Cl169": 2.39, "H164–Cl169": 3.86, "H164–N141": 3.34}, "stiff_vibrations_per_cm": [1519, 1579, 2244, 2294, 3165, 3436, 3487, 3589], "bonded_neighbours_Å": {"N141": "H147 1.01, H145 1.01, Si89 1.73", "N162": "H164 1.02, H165 1.03, Si166 1.81, Ga157 2.03", "H164": "N162 1.02", "Si166": "H168 1.47, H167 1.47, N162 1.81, Cl170 2.20, Cl169 2.39", "Cl169": "Si166 2.39"}, "bader_charges_e": {"N141": -1.69, "N162": -1.65, "H164": 0.47, "Si166": 2.75, "Cl169": -0.78}, "gap_eV": {"r²SCAN+rVV10": 4.22, "HSE06-D3(BJ)": 4.83}, "dipole_e_Å": -0.52}, {"state": "intermediate 2", "is": "a minimum", "energy_eV": -1.01, "lengths_Å": {"Si166–N162": 1.81, "N162–H164": 1.02, "Si166–Cl169": 2.54, "H164–Cl169": 3.84, "H164–N141": 3.33}}, {"state": "saddle 2", "is": "a saddle", "energy_eV": -0.96, "lengths_Å": {"Si166–N162": 1.79, "N162–H164": 1.02, "Si166–Cl169": 3.08, "H164–Cl169": 3.82, "H164–N141": 2.93}, "angles_deg": {"H164–N162–Si166": 110, "Cl169–Si166–N162": 69}, "stiff_vibrations_per_cm": [1469, 1519, 2213, 2312, 3268, 3451, 3509, 3623], "bonded_neighbours_Å": {"N141": "H147 1.01, H145 1.01, Si89 1.72", "N162": "H164 1.02, H165 1.03, Si166 1.79, Ga157 2.06", "H164": "N162 1.02", "Si166": "H167 1.46, H168 1.48, N162 1.79, Cl170 2.05", "Cl169": "none"}, "bader_charges_e": {"N141": -1.7, "N162": -1.66, "H164": 0.47, "Si166": 2.78, "Cl169": -0.78}, "gap_eV": {"r²SCAN+rVV10": 4.06, "HSE06-D3(BJ)": 4.65}, "dipole_e_Å": -0.04}, {"state": "intermediate 3", "is": "a minimum", "energy_eV": -1.24, "lengths_Å": {"Si166–N162": 1.75, "N162–H164": 1.07, "Si166–Cl169": 4.1, "H164–Cl169": 3.56, "H164–N141": 1.7}}, {"state": "saddle 3", "is": "a saddle", "energy_eV": -0.88, "lengths_Å": {"Si166–N162": 1.74, "N162–H164": 1.2, "Si166–Cl169": 3.99, "H164–Cl169": 3.02, "H164–N141": 1.4}, "angles_deg": {"H164–N162–Si166": 117, "Cl169–Si166–N162": 52}, "imaginary_wavenumber_per_cm": 527, "stiff_vibrations_per_cm": [1495, 1540, 1709, 2262, 2281, 3137, 3169, 3388], "bonded_neighbours_Å": {"N141": "H147 1.02, H145 1.03, Si89 1.75", "N162": "H165 1.04, H164 1.20, Si166 1.74, Ga157 1.99", "H164": "N162 1.20", "Si166": "H167 1.47, H168 1.47, N162 1.74, Cl170 2.06", "Cl169": "none"}, "bader_charges_e": {"N141": -1.7, "N162": -1.74, "H164": 0.51, "Si166": 2.78, "Cl169": -0.81}, "gap_eV": {"r²SCAN+rVV10": 4.25, "HSE06-D3(BJ)": 4.87}, "dipole_e_Å": -0.4}, {"state": "the path's end", "is": "a minimum", "energy_eV": -1.21, "lengths_Å": {"Si166–N162": 1.7, "N162–H164": 1.85, "Si166–Cl169": 4.56, "H164–Cl169": 3.17, "H164–N141": 1.04}, "bonded_neighbours_Å": {"N141": "H147 1.04, H164 1.04, H145 1.06, Si89 1.80", "N162": "H165 1.02, Si166 1.70, Ga157 1.92", "H164": "N141 1.04", "Si166": "H167 1.48, H168 1.48, N162 1.70, Cl170 2.09", "Cl169": "none"}, "bader_charges_e": {"N141": -1.65, "N162": -1.79, "H164": 0.51, "Si166": 2.79, "Cl169": -0.79}, "gap_eV": {"r²SCAN+rVV10": 4.39, "HSE06-D3(BJ)": 5.0}, "dipole_e_Å": -0.62}, {"state": "the surface after the step", "is": "a minimum", "lengths_Å": {"Si166–N162": 1.67}, "stiff_vibrations_per_cm": [1508, 2224, 2233, 3411, 3522, 3636], "bonded_neighbours_Å": {"N141": "H145 1.01, H147 1.01, Si89 1.72", "N162": "H165 1.02, Si166 1.67, Ga157 1.90", "Si166": "H167 1.48, H168 1.48, N162 1.67, Cl170 2.13"}, "bader_charges_e": {"N141": -1.69, "N162": -1.83, "Si166": 2.78}, "gap_eV": {"r²SCAN+rVV10": 3.98, "HSE06-D3(BJ)": 4.52}, "band_edges_from_the_vacuum_eV": {"r²SCAN+rVV10": {"highest_filled": -4.97, "lowest_empty": -0.99}, "HSE06-D3(BJ)": {"highest_filled": -5.58, "lowest_empty": -1.06}}, "dipole_e_Å": 0.15}, {"state": "the leaving gas", "is": "a molecule of HCl", "lengths_Å": {"H164–Cl169": 1.28}, "stiff_vibrations_per_cm": [2971], "bonded_neighbours_Å": {"H164": "Cl169 1.28", "Cl169": "H164 1.28"}, "bader_charges_e": {"H164": 0.28, "Cl169": -0.28}, "homo_lumo_gap_eV": {"r²SCAN+rVV10": 7.8, "HSE06-D3(BJ)": 8.31}}]}, "structures": {"about": "Positions in Å of the reacting groups and the atoms that hold them, with the vacuum along +z. The slab is periodic in its plane, so two bonded atoms may be printed a cell apart. The minima and saddles are r²SCAN+rVV10's.", "the path's start": "Si89 10.49 0.23 13.01; N141 10.86 1.23 14.37; H145 10.40 0.91 15.22; H147 11.83 1.46 14.54; Ga157 10.64 -2.23 14.68; N162 10.62 -1.11 16.23; H164 10.75 -1.70 17.05; H165 11.39 -0.45 16.26; Si166 7.76 -1.64 18.50; H167 6.94 -1.87 19.71; H168 8.82 -0.64 18.69; Cl169 6.50 -1.02 17.01; Cl170 8.60 -3.43 17.97", "saddle 1": "Si89 10.49 0.23 13.01; N141 10.85 1.23 14.38; H145 10.29 1.06 15.20; H147 11.81 1.47 14.59; Ga157 10.67 -2.25 14.67; N162 10.84 -1.23 16.28; H164 11.49 -1.74 16.88; H165 11.26 -0.32 16.15; Si166 9.01 -1.26 18.58; H167 8.24 -1.23 19.84; H168 10.28 -0.55 18.76; Cl169 7.75 -0.35 17.23; Cl170 9.21 -3.26 18.17", "saddle 3": "Si89 10.49 0.21 12.99; N141 11.10 1.00 14.42; H145 10.45 1.60 14.97; H147 11.99 1.47 14.25; Ga157 10.58 -2.28 14.64; N162 10.67 -0.90 16.07; H164 11.11 -0.01 15.39; H165 9.78 -0.40 16.24; Si166 11.43 -1.16 17.61; H167 11.42 0.06 18.42; H168 12.80 -1.68 17.38; Cl169 8.99 1.81 16.55; Cl170 10.38 -2.61 18.64", "the path's end": "Si89 10.47 0.18 12.95; N141 11.14 1.04 14.38; H145 10.48 1.69 14.91; H147 12.00 1.54 14.08; Ga157 10.60 -2.26 14.68; N162 10.68 -1.03 16.15; H164 11.36 0.33 15.11; H165 9.92 -0.36 16.21; Si166 11.30 -1.41 17.69; H167 11.24 -0.26 18.60; H168 12.67 -1.95 17.55; Cl169 9.20 2.37 16.23; Cl170 10.23 -2.94 18.62"}, "notes_on_the_results": {"doubts": ["The path's start lies 1.07 eV above the adsorbed complex. No path up to it was converged, so a higher saddle may lie there. Or a much easier way may start from that complex."]}, "run_times": ["search for the lowest product with the learned potential PET-MAD and D3(BJ), 4 runs (170 to 172 atoms): 755 to 1,481 s each on 16 vCPUs (AMD EPYC).", "first guesses at the step's saddles with the learned potential PET-MAD and D3(BJ), 4 runs (170 to 172 atoms): 449 to 1,197 s each on 16 vCPUs (AMD EPYC, Intel Xeon).", "relaxations with a learned potential, and not DFT, 5 runs (165 to 170 atoms): 21 to 54 s each on one shared H100.", "checks of the proposed structures with the learned potential PET-MAD and D3(BJ), 5 runs (170 to 172 atoms): 44 to 1,924 s each on 8 vCPUs (AMD EPYC, Intel Xeon).", "r²SCAN+rVV10 relaxation in VASP, with the learned potential PET-MAD choosing the steps, 25 runs (159 to 170 atoms): 414 to 1,751 s each on 32 vCPUs (AMD EPYC, Intel Xeon).", "r²SCAN+rVV10 single point in VASP, after a rough start in RPBE, 33 runs (159 to 170 atoms): 274 to 719 s each on 32 vCPUs (AMD EPYC, Intel Xeon).", "r²SCAN+rVV10 relaxation of a molecule in VASP, with the learned potential PET-MAD choosing the steps, 4 runs (2 to 13 atoms): 63 to 440 s each on 8 vCPUs (AMD EPYC).", "r²SCAN+rVV10 single point of a molecule in VASP, after a rough start in RPBE, 4 runs (2 to 13 atoms): 101 to 241 s each on 8 vCPUs (AMD EPYC).", "search for the step's paths with the learned potential PET-MAD and D3(BJ) (170 atoms): 7,878 s on 16 vCPUs (Intel Xeon).", "searches for saddles and their ends with a learned potential, and not DFT, 3 runs (170 atoms): 40 to 438 s each on one shared H100.", "turning groups about their bonds, with no energies: 3 s on 4 vCPUs (Intel Xeon).", "r²SCAN+rVV10 search for saddles and their ends in VASP, with the learned potential PET-MAD choosing the steps, 4 runs (170 atoms): 6,517 to 21,878 s each on 32 vCPUs (AMD EPYC, Intel Xeon).", "rev-vdW-DF2 single point in VASP, after a rough start in RPBE, 9 runs (165 to 170 atoms): 255 to 578 s each on 16 vCPUs (AMD EPYC, Intel Xeon).", "RPBE single point in VASP, after a rough start in RPBE, 9 runs (165 to 170 atoms): 247 to 414 s each on 16 vCPUs (AMD EPYC, Intel Xeon).", "HSE06-D3(BJ) single point in VASP, after a rough start in RPBE, 9 runs (165 to 170 atoms): 369 to 786 s each on 32 vCPUs (AMD EPYC, Intel Xeon).", "rev-vdW-DF2 single point of a molecule in VASP, after a rough start in RPBE, 2 runs (2 to 5 atoms): 29 to 38 s each on 8 vCPUs (AMD EPYC).", "RPBE single point of a molecule in VASP, after a rough start in RPBE, 2 runs (2 to 5 atoms): 17 to 23 s each on 8 vCPUs (AMD EPYC).", "HSE06-D3(BJ) single point of a molecule in VASP, after a rough start in RPBE, 2 runs (2 to 5 atoms): 25 to 33 s each on 8 vCPUs (AMD EPYC).", "r²SCAN+rVV10 force constants by finite differences in VASP, 8 runs (165 to 170 atoms): 6,568 to 13,535 s each on 32 vCPUs (AMD EPYC, Intel Xeon).", "r²SCAN+rVV10 force constants by finite differences in VASP, 2 runs (2 to 5 atoms): 218 to 984 s each on 8 vCPUs (AMD EPYC, Intel Xeon)."]}